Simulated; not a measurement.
{"formula": "Sr3Cu4Sn4", "space_group": "Immm", "property": "optical response and colour of a metal", "method": {"name": "r²SCAN", "program": "dft", "known_error": "In our tests on 21 metals, its reflectance near 633 nm missed the measured one by 4 percentage points in the median, but by 19 to 28 in copper, TiN and AuAl₂, and in an earlier test by 38 in VN."}, "notes": ["The spectrum is that of independent particles, without local fields or spin–orbit coupling. The free electrons' damping isn't calculated, but taken as 0.1 eV. The transitions between bands are smeared by 0.1 eV, and their lifetimes, which would smooth peaks and dips, are left out.", "A reflectance is a flat surface's at normal incidence, and the colour is that of its mirror reflection in daylight. They and ε are means over polarisations. The film is free-standing and has that mean ε, and the sunlight is AM1.5G. The sphere is far smaller than the wavelength, and a value for a range is a mean over photon energy.", "r²SCAN puts the filled d bands of Cu too high, so any transitions from them begin too low, in a true metal by some tenths of an eV.", "The lowest plasmon is taken as the first energy at which ε₁ rises through zero with an ε₂ under 2, or under 5 if that zero is sharp. The strongest peak of energy loss can lie far higher. Over 8 eV ε₁ often grazes zero, so the plasmon can be many eV wide, and another zero could have counted. Its energy hasn't been tested against measurement."], "structure": {"cell": {"a": 4.553, "b": 4.585, "c": 26.079}, "sites": [["Sr", "2a", 0, 0, 0], ["Sr", "4j", 0.5, 0, 0.1535], ["Cu", "4i", 0, 0, 0.2494], ["Cu", "4j", 0.5, 0, 0.4002], ["Sn", "4i", 0, 0, 0.4453], ["Sn", "4j", 0.5, 0, 0.3007]], "relaxed_in": "r²SCAN", "starting_structure": "a guess, made by putting other elements into a known structure and scaling its cell"}, "values": {"unscreened_plasma_energy_of_free_electrons_eV": 3.91, "least_unscreened_plasma_energy_over_polarisations_eV": 3.14, "polarisation_of_plasmon_and_onset": "along a", "lowest_plasmon_eV": 12.05, "interband_onset_eV": null, "reflectance_percent": {"450 nm": 39, "550 nm": 49, "633 nm": 50, "650 nm": 50}, "permittivity_at_633_nm": {"ε1": -0.9, "ε2": 11}, "interband_ε2": {"0.5 eV": 44, "0.75 eV": 26, "1 eV": 25, "1.25 eV": 17, "1.5 eV": 14, "2 eV": 11, "3 eV": 9.5, "5 eV": 6.1}, "plasmonic_quality_−ε1/ε2_at_633_nm": 0.08, "colour_CIELAB": {"L*": 75, "a*": -1, "b*": 9, "C*": 9}, "sunlight_absorbed_by_an_opaque_piece_percent": 47, "daylight_through_a_10_nm_film_percent": 40, "width_of_hyperbolic_range_eV": 0.0, "absorption_of_a_small_sphere_in_water_um2_per_um3": {"400 to 700 nm": 22, "700 to 1350 nm": 9.0}, "mean_interband_ε2_from_800_to_2500_nm": 23}, "ground_state": {"method": "r²SCAN", "program": "dft", "energy_above_hull_meV_per_atom": 46, "magnetic_order": "none"}, "notes_on_the_results": {"notes": ["The free electrons' plasma energy is 3.91 eV (4.4 along a, 4.1 along b and 3.1 along c). The plasmon is given for light polarised along a, where the crystal conducts best. That polarisation's ε₁ first rises through zero at 1.26 eV, but with an ε₂ of 15 that is too damped to count as a plasmon. The lowest zero that is sharp, or has little loss, is the plasmon at 12.05 eV.", "For light polarised along a, the ε₂ of the transitions between bands is already over 1 at 0.3 eV, the lowest energy that is looked at, so no onset is given. A clear window, in which it stays under 1 just above the plasmon, is looked for only where the plasmon lies under 5 eV.", "At 633 nm, by axis, ε is 0.37 + 13i along a, 6.6 + 9.5i along b and −9.7 + 10i along c. Depending on the polarisation, it reflects 46% along a, 35% along b and 67% along c, a contrast of 32 points.", "Between 0.5 and 5 eV, a small sphere of it in water absorbs with its most prominent peak at 1.24 eV, where its cross-section for each volume is 11 μm² per μm³ and ε is −2.3 + 5.6i for the polarisation that absorbs most. By 5 eV that cross-section has risen further, to 84. The sphere's plasmon needs ε₁ near −3.5 and a small ε₂.", "From 1.27 eV to 4.65 eV, ε₁ is negative for one polarisation and positive for another. But to count as hyperbolic it has to be larger in size than ε₂ in both, and no such range is 0.05 eV wide. Within that stretch it comes nearest at 1.84 eV, where ε is −0.33 + 13i along a, 6.7 + 8.1i along b and −12 + 13i along c."]}, "run_times": {"this_property": ["r²SCAN single point with independent-particle optics (11 atoms, 240 k-points, 174 bands, k·p interpolation between the k-points): 3.8 min on 4 vCPUs (Intel Xeon)."]}}